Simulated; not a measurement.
{"formula": "KNa2MnS4", "space_group": "I-42m", "property": "refractive index and optical absorption", "method": {"name": "r²SCAN+rVV10 by independent particles, moved to HSE06's gap, without excitons, local fields, phonons or spin–orbit coupling", "program": "dft", "known_error": "We have no test on magnets, and in our tests on 54 other crystals with direct gaps over 1.2 eV, it missed the refractive index measured below the gap by 3% on average."}, "notes": ["In a magnet one shift for all transitions is crude, and those within an ion's own shell, which colour many such crystals, are missing.", "The onsets share the error of HSE06's gap. In our tests on 44 magnetic insulators of 3d metals, HSE06 missed the measured gap, mostly an edge of absorption, by 0.7 eV on average, and was usually too wide.", "The remaining notes are on the crystal's structure and ground state.", "Without a U, the gap in r²SCAN+rVV10 of a compound with moments on an open d shell can be several times too narrow.", "r²SCAN+rVV10 can choose the wrong magnetic order, or give one to a crystal that really has none."], "structure": {"cell": {"a": 7.037, "c": 7.976}, "sites": [["K", "2a", 0, 0, 0], ["Na", "4d", 0, 0.5, 0.25], ["Mn", "2b", 0, 0, 0.5], ["S", "8i", 0.1759, 0.1759, 0.3527]], "relaxed_in": "r²SCAN+rVV10", "starting_structure": "a calculated one from the Alexandria database"}, "values": {"refractive_index_at_long_wavelengths": 2.32, "electronic_permittivity": 5.37, "refractive_index_at_589_nm": 3.09, "refractive_index_at_589_nm_by_polarisation": {"across c": 3.15, "along c": 2.98}, "birefringence_at_long_wavelengths": 0.053, "birefringence_at_589_nm": 0.175, "abbe_number": null, "onset_of_direct_absorption_at_1_per_μm_eV": 2.01, "onset_above_band_gap_eV": 0.22, "onset_of_direct_absorption_at_10_per_μm_eV": 2.16, "direct_absorption_at_589_nm_per_μm": 6.1, "efficiency_of_an_ideal_solar_cell_0.5_μm_thick_by_direct_absorption_percent": 20.7}, "ground_state": {"method": "r²SCAN+rVV10", "program": "dft", "energy_above_hull_meV_per_atom": 127, "magnetic_order": "antiferromagnetic"}, "notes_on_the_results": {"notes": ["Every transition is moved up by 0.66 eV, which makes the least direct gap 1.84 eV, as in HSE06. The band gap in HSE06 is 1.79 eV, and without phonons nothing is absorbed between the two.", "The transition across r²SCAN+rVV10's least direct gap is forbidden or nearly so: its Kane energy 2|p|²/m is under 0.01 eV. The first transition at that point whose mean Kane energy is 1 eV or more lies 1.80 eV higher.", "The polarisations' onsets lie close together: their spread, from where one reaches 1 per μm to where all do, is 0.07 eV.", "Up to 9 eV, the mean ε₂, smoothed by 0.1 eV, has 6 peaks, of which the lowest in energy and the most prominent are 4.7 at 2.4 eV, 6.8 at 3.8 eV, 5.4 at 5.4 eV and 4.1 at 8.1 eV.", "Light of 589 nm lies above the direct gap, so the index there is the real part of a complex one, which we haven't tested and which can change fast with the wavelength. The mean index doesn't rise from 656 nm to 486, where it is 2.76 and 2.38, so it has no Abbe number.", "Sunlight (AM1.5G) offers 19.9 mA/cm² above the band gap of 1.79 eV, of which a film 500 nm thick on a mirror, with no reflection at its front, absorbs 15.2. With only the radiative loss of a perfect absorber with that gap, a film's efficiency would be 20.7%."]}, "run_times": {"this_property": ["HSE06 single point with band energies (16 atoms, 3×3×3 k-mesh, bands at 6 k-points, spin-polarised): 72 s on 16 vCPUs (Intel Xeon).", "r²SCAN+rVV10 single point with independent-particle optics (16 atoms, 96 k-points, 48-point k-mesh for the optics, 149 bands, k·p interpolation between the k-points, spin-polarised): 71 s on 16 vCPUs (Intel Xeon).", "r²SCAN+rVV10 single point with independent-particle optics (16 atoms, 96 k-points, 1 k-point for the optics, 34 empty bands, spin-polarised): 46 s on 16 vCPUs (Intel Xeon).", "Together these used 50 vCPU-minutes."]}}